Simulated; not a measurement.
{"formula": "Nd5Bi3", "space_group": "P6_3/mcm", "property": "plasma frequency and Fermi velocity", "method": {"name": "r²SCAN+rVV10", "program": "Our DFT code and BoltzTraP2 26.3.1", "known_error": "In our tests on 28 metals, its plasma frequencies missed the measured ones by 13% in the median and were mostly too high, most of all in the magnets Fe and FeSn, at 1.7 and 2.6 times the measured."}, "notes": ["BoltzTraP2 interpolated the bands from 112 irreducible k-points. The sums over the Fermi surface are at 300 K, without spin–orbit coupling. The plasma frequency is Drude's, unscreened. All electrons are taken to have one mean free path λ, which isn't calculated. Correlations that make electrons heavier are left out.", "The remaining notes are on the crystal's structure and ground state.", "Nd is calculated as trivalent, with its 4f electrons held in the core, so their moment and levels are left out. Its PAW file is pslibrary's, regenerated with an added f projector that was set by agreement with VASP.", "The ground state's values with spin–orbit coupling are our DFT code's without it, plus the changes that VASP finds in r²SCAN, since our DFT code can't add it with our PAW files that hold 4f electrons in the core."], "caution": "The crystal's structure or ground state is in some doubt; see the notes after the results.", "values": {"plasma_frequency_eV": 2.68, "rms_fermi_velocity_1e5_m_per_s": 3.25, "resistivity_times_mean_free_path_1e-16_ohm_m2": 24.6, "lowest_plasma_frequency_eV": 2.02, "highest_plasma_frequency_eV": 3.67, "resistivity_times_mean_free_path_along_best_axis_1e-16_ohm_m2": 13.8, "resistivity_times_mean_free_path_along_worst_axis_1e-16_ohm_m2": 40.1}, "structure": {"cell": {"a": 9.449, "c": 6.536}, "sites": [["Nd", "4d", "1/3", "2/3", 0], ["Nd", "6g", 0.2488, 0, 0.25], ["Bi", "6g", 0.6141, 0, 0.25]], "relaxed_in": "r²SCAN+rVV10", "starting_structure": "a calculated one from the Materials Project"}, "ground_state": {"method": "r²SCAN+rVV10", "program": "our DFT code", "energy_above_hull_meV_per_atom": 0, "magnetic_order_without_4f_moments": "none"}, "notes_on_the_results": {"notes": ["The plasma frequency is 2.02 eV in the ab plane and 3.67 along c, with a root mean square of 2.68. On their own k-mesh, these sums have 0.82 states per eV and atom at the Fermi level.", "The resistivity times λ is 40.1 × 10⁻¹⁶ Ω m² in the ab plane and 13.8 along c, with a harmonic mean of 24.6.", "The remaining notes are on the crystal's structure and ground state.", "Learned potentials relaxed some other structures of this formula and put them higher, and DFT didn't calculate them, so one may still be lower."]}, "run_times": {"this_property": ["Our DFT code, r²SCAN+rVV10 single point with band energies, 5 runs (16 atoms, 150 k-points): from 15 s (bands at 20 k-points) to 44 s (bands at 320 k-points) on 16 vCPUs (AMD EPYC), summing to 2.3 min.", "BoltzTraP2, band interpolation and Boltzmann transport, 3 runs (16 atoms, 10 bands): from 3 s (20 irreducible k-points) to 5 s (112 irreducible k-points) on 4 vCPUs (AMD EPYC), summing to 12 s.", "Together these used 37 vCPU-minutes."]}}